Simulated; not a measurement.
{"formula": "VO2F", "space_group": "P2_12_12_1", "property": "band gap", "method": {"name": "HSE06, without phonons or spin–orbit coupling, but for the values that name the coupling", "program": "dft", "known_error": "In our tests on 25 oxides of early transition metals to which it gave 2 to 4 eV, HSE06 missed the measured gap, mostly an edge of absorption, by 0.4 eV on average, and was usually too wide."}, "notes": ["HSE06's band edges were sought on its k-mesh, at points where the ground state's bands lie at or near their edges, and where its own levels pointed to a narrower gap. So a place that symmetry doesn't fix is usually taken from those bands, and is only rough.", "Coordinates of k are in the reciprocal axes of the conventional cell."], "values": {"band_gap_eV": 3.51, "gap_type": "indirect, but nearly direct", "valence_top_at": "zone-boundary point k = (0, 0, 0.5)", "conduction_bottom_at": "near k = (0.4, 0, 0)", "least_direct_gap_eV": 3.52, "least_direct_gap_at": "zone-boundary point k = (0, 0, 0.5)", "band_gap_with_spin_orbit_eV": 3.51}, "structure": {"cell": {"a": 4.906, "b": 5.057, "c": 8.675}, "sites": [["V", "4a", 0.12, 0.1324, 0.127], ["O", "4a", 0.0948, 0.6506, 0.5168], ["O", "4a", 0.0706, 0.3815, 0.2516], ["F", "4a", 0.1165, 0.1058, 0.6196]], "relaxed_in": "r²SCAN", "starting_structure": "a calculated one from the Materials Project"}, "ground_state": {"method": "r²SCAN", "program": "dft", "energy_above_hull_meV_per_atom": 48, "band_gap_eV": 2.41, "magnetic_order": "none"}, "notes_on_the_results": {"notes": ["Spin–orbit coupling doesn't change the gap in r²SCAN on this structure, and so is taken not to change HSE06's.", "The remaining notes are on the crystal's structure and ground state.", "Another structure of this formula, one from the Materials Project in space group Cc, lies 44 meV per atom below the crystal."]}, "run_times": {"this_property": ["HSE06 single point with band energies (16 atoms, 75 k-points, bands at 7 k-points): 28 s on 16 vCPUs (AMD EPYC).", "r²SCAN+SOC single point with band energies (16 atoms, 48 k-points, with a search for the band edges over many further k-points): 41 s on 16 vCPUs (AMD EPYC).", "Together these used 18 vCPU-minutes.", "Of these, the runs added for a study of the band edges with spin–orbit coupling (methods run: r²SCAN+SOC) used 11 vCPU-minutes.", "A calculation may also rest on runs that weren't added for it."]}}